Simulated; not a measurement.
{"formula": "Mn3GeS7", "space_group": "P1", "property": "band gap", "method": {"name": "HSE06, without phonons or spin–orbit coupling", "program": "dft", "known_error": "In our tests on 44 magnetic insulators of 3d metals, HSE06 missed the measured gap, mostly an edge of absorption, by 0.7 eV on average, and was usually too wide."}, "notes": ["Whether the gap is direct is judged in the zone of the magnetic cell, which is twice as large as the crystal's primitive cell and folds its bands.", "HSE06 can hold up moments and open a false gap in a compound that is really a metal, as many with one d electron or a mixed valence are.", "The remaining notes are on the crystal's structure and ground state.", "r²SCAN+rVV10 can choose the wrong magnetic order, or give one to a crystal that really has none."], "values": {"band_gap_eV": 0.95, "gap_type": "indirect", "least_direct_gap_eV": 1.22}, "structure": {"cell": {"a": 5.893, "b": 6.864, "c": 6.509, "alpha": 106.5, "beta": 114.46, "gamma": 91.04}, "sites": [["Mn", "1a", 0, 0, 0], ["Mn", "1a", 0.0326, 0.5088, 0.0072], ["Mn", "1a", 0.5422, 0.7339, 0.9796], ["Ge", "1a", 0.5296, 0.2664, 0.9538], ["S", "1a", 0.0935, 0.1922, 0.7883], ["S", "1a", 0.1045, 0.7062, 0.7965], ["S", "1a", 0.4721, 0.5678, 0.2245], ["S", "1a", 0.5545, 0.9328, 0.7528], ["S", "1a", 0.6017, 0.4218, 0.7224], ["S", "1a", 0.978, 0.8195, 0.2439], ["S", "1a", 0.9555, 0.316, 0.2356]], "relaxed_in": "r²SCAN+rVV10", "starting_structure": "a calculated one from the Alexandria database"}, "ground_state": {"method": "r²SCAN+rVV10", "program": "dft", "energy_above_hull_meV_per_atom": 109, "band_gap_eV": 0.49, "magnetic_order": "antiferromagnetic"}, "run_times": {"this_property": ["HSE06 single point with band energies, 2 runs (22 atoms, 18 k-points, bands at 8 k-points, spin-polarised): 58 to 77 s each on 16 vCPUs (AMD EPYC).", "PBEsol+U single point, 6 runs (22 atoms, 8 k-points, spin-polarised): 10 to 17 s each on 4 vCPUs (AMD EPYC), summing to 82 s.", "PBEsol+U search for the lowest filling of the orbitals (22 atoms, 8 k-points, spin-polarised, light settings): 19 s on 4 vCPUs (AMD EPYC).", "Together these used 43 vCPU-minutes."]}}